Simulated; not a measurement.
{"formula": "Cs2Ag2UTe4", "space_group": "C2/m", "property": "band gap", "method": {"name": "HSE06, without phonons or spin–orbit coupling", "program": "dft", "known_error": "We have no test on such magnets, and in our tests on four magnetic dioxides of actinides HSE06 missed the measured gap by 0.3 eV on average."}, "notes": ["The least direct gap is taken within one spin.", "Spin–orbit coupling, which is left out, splits the 5f bands of uranium, and may change this gap markedly.", "HSE06's band edges were sought on its k-mesh, at points where the ground state's bands lie at or near their edges, and where its own levels pointed to a narrower gap. So a place that symmetry doesn't fix is usually taken from those bands, and is only rough.", "HSE06 with spin–orbit coupling isn't set up here for magnets.", "Coordinates of k are in the reciprocal axes of the conventional cell.", "The remaining notes are on the crystal's structure and ground state.", "A partly filled 5f shell has several states in r²SCAN, and a calculation can end in one that is up to 0.1 eV per atom above the lowest, with another gap and another ranking of the magnetic orders.", "The ground state's moments on uranium are the spins alone, without the orbital moments that spin–orbit coupling brings. The real moments on uranium, and their order, may be quite different, or they may vanish.", "r²SCAN+rVV10 can choose the wrong magnetic order, or give one to a crystal that really has none."], "caution": "The crystal's structure or ground state is in some doubt; see the notes after the results.", "values": {"band_gap_eV": 1.17, "gap_type": "indirect", "valence_top_at": "Γ", "conduction_bottom_at": "zone-boundary point k = (0.5, 0.5, −0.5)", "least_direct_gap_eV": 1.59, "least_direct_gap_at": "near k = (0.67, 0, −0.5)", "band_gap_with_spin_orbit_eV": null}, "structure": {"cell": {"a": 16.6, "b": 4.553, "c": 10.477, "beta": 127.65}, "sites": [["Cs", "4i", 0.3675, 0, 0.4393], ["Ag", "4i", 0.307, 0, 0.9931], ["U", "2a", 0, 0, 0], ["Te", "4i", 0.0857, 0, 0.8069], ["Te", "4i", 0.3561, 0, 0.7786]], "relaxed_in": "r²SCAN+rVV10", "starting_structure": "a calculated one, made by putting other elements into a structure from the Materials Project or the Crystallography Open Database and relaxing it with the learned potential PET-OMat"}, "ground_state": {"method": "r²SCAN+rVV10", "program": "dft", "energy_above_hull_meV_per_atom": 8, "band_gap_eV": 0.31, "band_gap_with_spin_orbit_eV": 0.0, "magnetic_order": "ferromagnetic", "kind_of_order_is_decided_in_this_method": false}, "notes_on_the_results": {"notes": ["Both edges belong to the majority spin.", "The remaining notes are on the crystal's structure and ground state.", "The crystal lies 8 meV per atom above another structure of this formula, one from Alexandria in space group C2/m too but with its atoms arranged differently.", "The magnetic order is undecided, since an order that lay near or below parallel spins in rougher runs has no final run on this structure."]}, "run_times": {"this_property": ["HSE06 single point with band energies, 2 runs (9 atoms, 30 k-points, bands at 9 k-points, spin-polarised): 37 to 45 min each on 16 vCPUs (Intel Xeon).", "PBEsol+U single point, 2 runs (9 atoms, 12 k-points, spin-polarised): 59 s to 6.2 min each on 4 vCPUs (Intel Xeon).", "PBEsol+U search for the lowest filling of the orbitals (9 atoms, 12 k-points, spin-polarised, light settings): 2.0 min on 4 vCPUs (Intel Xeon).", "Together these used 22 vCPU-hours."]}}